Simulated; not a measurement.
{"formula": "Pt9ZnAl2", "space_group": "P4/mmm", "property": "optical response and colour of a metal", "method": {"name": "r²SCAN", "program": "dft", "known_error": "In our tests on 21 metals, its reflectance near 633 nm missed the measured one by 4 percentage points in the median, but by 19 to 28 in copper, TiN and AuAl₂, and in an earlier test by 38 in VN."}, "notes": ["The spectrum is that of independent particles, without local fields or spin–orbit coupling. The free electrons' damping isn't calculated, but taken as 0.1 eV. The transitions between bands are smeared by 0.1 eV, and their lifetimes, which would smooth peaks and dips, are left out.", "A reflectance is a flat surface's at normal incidence, and the colour is that of its mirror reflection in daylight. They and ε are means over polarisations. The film is free-standing and has that mean ε, and the sunlight is AM1.5G. The sphere is far smaller than the wavelength, and a value for a range is a mean over photon energy.", "The lowest plasmon is taken as the first energy at which ε₁ rises through zero with an ε₂ under 2, or under 5 if that zero is sharp. The strongest peak of energy loss can lie far higher. Over 8 eV ε₁ often grazes zero, so the plasmon can be many eV wide, and another zero could have counted. Its energy hasn't been tested against measurement."], "values": {"unscreened_plasma_energy_of_free_electrons_eV": 5.35, "least_unscreened_plasma_energy_over_polarisations_eV": 5.1, "polarisation_of_plasmon_and_onset": "none, as they are those of the mean ε", "lowest_plasmon_eV": 21.33, "interband_onset_eV": null, "reflectance_percent": {"450 nm": 66, "550 nm": 63, "633 nm": 57, "650 nm": 56}, "permittivity_at_633_nm": {"ε1": 10, "ε2": 31}, "interband_ε2": {"0.5 eV": 23, "0.75 eV": 25, "1 eV": 28, "1.25 eV": 26, "1.5 eV": 23, "2 eV": 32, "3 eV": 14, "5 eV": 6.0}, "colour_CIELAB": {"L*": 83, "a*": -4, "b*": -3, "C*": 5}, "sunlight_absorbed_by_an_opaque_piece_percent": 38, "daylight_through_a_10_nm_film_percent": 11, "width_of_hyperbolic_range_eV": 0.0, "absorption_of_a_small_sphere_in_water_um2_per_um3": {"400 to 700 nm": 11, "700 to 1350 nm": 5.0}, "mean_interband_ε2_from_800_to_2500_nm": 25}, "structure": {"cell": {"a": 3.895, "c": 11.658}, "sites": [["Pt", "1a", 0, 0, 0], ["Pt", "2e", 0, 0.5, 0.5], ["Pt", "2g", 0, 0, 0.3345], ["Pt", "4i", 0, 0.5, 0.1686], ["Zn", "1c", 0.5, 0.5, 0], ["Al", "2h", 0.5, 0.5, 0.3304]], "relaxed_in": "r²SCAN", "starting_structure": "a calculated one from the Alexandria database"}, "ground_state": {"method": "r²SCAN", "program": "dft", "energy_above_hull_meV_per_atom": 11, "magnetic_order": "none"}, "notes_on_the_results": {"notes": ["The free electrons' plasma energy is 5.35 eV (5.5 across c and 5.1 along c). The mean ε₁ first rises through zero at 1.34 eV, but with an ε₂ of 24 that is too damped to count as a plasmon. The lowest zero that is sharp, or has little loss, is the plasmon at 21.33 eV.", "Up to 8 eV, the mean ε₂ of the transitions between bands has local peaks of 28 at 1.0 eV and 36 at 2.2 eV. It is already over 1 at 0.3 eV, the lowest energy that is looked at, so no onset is given. A clear window, in which it stays under 1 just above the plasmon, is looked for only where the plasmon lies under 5 eV.", "The absorption of a small sphere of it in water has no strong, clear peak between 0.5 and 5 eV, but rises to 76 μm² per μm³ by 5 eV. The sphere's plasmon needs ε₁ near −3.5 and a small ε₂.", "From 6.24 eV to 6.34 eV, ε₁ is negative for one polarisation and positive for another, and that is the widest of several such stretches. But to count as hyperbolic it has to be larger in size than ε₂ in both, and no such range is 0.05 eV wide. Within that stretch it comes nearest at 6.28 eV, where ε is 0.10 + 5.3i across c and −0.10 + 5.4i along c."]}, "run_times": {"this_property": ["r²SCAN single point with independent-particle optics (12 atoms, 324 k-points, 162-point k-mesh for the optics, 192 bands, k·p interpolation between the k-points): 2.8 min on 4 vCPUs (AMD EPYC)."]}}